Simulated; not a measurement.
{"formula": "Ba2PtAu3Ge4", "space_group": "P-4m2", "property": "Mössbauer parameters", "of": {"nucleus": "197Au"}, "method": {"name": "r²SCAN", "program": "dft", "known_error": "Those of linear gold(I) were 11 to 38% too small, and those of square-planar gold(III) up to 1.9 mm/s off, most of all where the measured one is near zero."}, "notes": ["Spin–orbit coupling is left out, which can move the gradients at and beside Pt and Au. In our tests it moved some heavy elements' by next to nothing, and Bi's in Bi₂Se₃ by over half.", "The line was fitted to shifts from −1.47 to +2.45 mm/s, so one outside that range may be further off."], "structure": {"cell": {"a": 4.623, "c": 10.472}, "sites": [["Ba", "2g", 0, 0.5, 0.25], ["Pt", "1a", 0, 0, 0], ["Au", "1b", 0.5, 0.5, 0], ["Au", "2g", 0, 0.5, 0.6255], ["Ge", "1c", 0.5, 0.5, 0.5], ["Ge", "1d", 0, 0, 0.5], ["Ge", "2g", 0, 0.5, 0.8851]], "relaxed_in": "r²SCAN", "starting_structure": "a calculated one from the Alexandria database"}, "values": {"sites": {"Au1": {"isomer_shift_mm_per_s": null, "quadrupole_splitting_mm_per_s": 0.68, "Vzz_1e21_V_per_m2": 6.43, "asymmetry": 0, "Vzz_axis": "along c"}, "Au2": {"isomer_shift_mm_per_s": null, "quadrupole_splitting_mm_per_s": 0.36, "Vzz_1e21_V_per_m2": 3.31, "asymmetry": 0.3, "Vzz_axis": "along c (towards a neighbouring Ge)"}}}, "ground_state": {"method": "r²SCAN", "program": "dft", "energy_above_hull_meV_per_atom": 55, "magnetic_order": "none"}, "notes_on_the_results": {"notes": ["The parameters are for atoms at rest. Velocities are for the γ ray of 77.3 keV. The splitting has the sign of eQVzz, for the ground level's tabulated quadrupole moment Q of +547 mb (Stone, IAEA, INDC(NDS)-0833, 2021). A site's number counts its element's sites in the structure's order.", "At Au1 the isomer shift comes out as +3.03 mm/s.", "At Au2 the isomer shift comes out as +3.53 mm/s.", "By Löwdin's projections in the DFT code, Au1's d orbitals hold 9.58 electrons, and dxy + dx²−y² − (dxz + dyz)/2 − dz² is −0.02, with z along the axis of Vzz; Au2's d orbitals hold 9.55 electrons, and dxy + dx²−y² − (dxz + dyz)/2 − dz² is −0.03, with z along the axis of Vzz. These counts move charge from anions to cations, so they compare only between sites with like neighbours, and to about 0.03 electron. A positive imbalance makes Vzz more positive, but uneven p orbitals, which aren't counted, often outweigh it.", "The isomer shift is against a source in Pt, from the density at the nucleus by a straight line that is fitted to the measured shifts of 12 sites. It misses those by nearly a fifth of their range, so the shift isn't given as a value."]}, "run_times": {"this_property": ["r²SCAN single point with electric field gradients (10 atoms, 1,800 k-points): 2.9 min on 4 vCPUs (Intel Xeon).", "r²SCAN single point with electric field gradients on a coarser k-mesh as a check (10 atoms, 784 k-points): 32 s on 4 vCPUs (Intel Xeon).", "r²SCAN single point (10 atoms, 384 k-points): 46 s on 4 vCPUs (AMD EPYC).", "Together these used 17 vCPU-minutes."]}}